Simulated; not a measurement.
{"formula": "Pd7PtAu4", "space_group": "P-1", "property": "Bader charges", "method": {"name": "r²SCAN, with Bader's analysis of the density", "program": "our DFT code", "known_error": "In our tests on over 100 crystals, our DFT code's and VASP's mean charges of an element differed by 0.01 e in the median, and by about 0.3 e at most, in perchlorates, where our DFT code's match a calculation with all the electrons."}, "notes": ["A Bader charge is not an oxidation state: in a salt it's usually smaller, and in an alloy it also counts how the atoms share the space.", "Our own script averages the atoms' charges, and gives any maximum of the density on a bond between two like atoms of a non-metal or metalloid to those atoms.", "Electrons between the atoms, as in an electride, count as an atom's unless the density has a maximum there.", "The values leave out spin–orbit coupling."], "caution": "The crystal's structure or ground state is in some doubt; see the notes after the results.", "values": {"mean_charges_e": {"Pd": 0.07, "Pt": -0.18, "Au": -0.08}, "mean_basin_volumes_Å3": {"Pd": 15.0, "Pt": 17.2, "Au": 17.0}}, "structure": {"cell": {"a": 4.85, "b": 5.608, "c": 7.172, "alpha": 89.51, "beta": 76.95, "gamma": 90.07}, "sites": [["Pd", "1a", 0, 0, 0], ["Pd", "2i", 0.2181, 0.498, 0.33], ["Pd", "2i", 0.2753, 0.7492, 0.6722], ["Pd", "2i", 0.4998, 0.7457, 0.9993], ["Pt", "1c", 0, 0.5, 0], ["Au", "2i", 0.2251, 0.0003, 0.3296], ["Au", "2i", 0.2806, 0.2563, 0.667]], "relaxed_in": "r²SCAN", "starting_structure": "a calculated one from the Alexandria database"}, "ground_state": {"method": "r²SCAN", "program": "our DFT code", "energy_above_hull_meV_per_atom": 47, "magnetic_order": "ferromagnetic", "kind_of_order_is_decided_in_this_method": false}, "notes_on_the_results": {"notes": ["The remaining notes are on the crystal's structure and ground state.", "The magnetic order is undecided, since the lowest states are too close to rank with confidence. DFT often gives a metal weak moments that the real one lacks, so this one's may not be real.", "The moments vanish in a run with spin–orbit coupling, so the magnetic order that is given may exist only without it."]}, "run_times": {"this_property": ["Our DFT code, r²SCAN single point with Bader charges (12 atoms, 480 k-points, spin-polarised): 2.5 min on 16 vCPUs (Intel Xeon)."]}}